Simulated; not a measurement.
{"material": "amorphous Nb₂₆Pb₁₆Te₅₈ oxide", "nominal_atomic_percent": {"Nb": 8.75, "O": 66.33, "Pb": 5.39, "Te": 19.53}, "how_its_cells_were_made": "The learned potential PET-MAD-S 1.6 cooled 6 melts of about 99 atoms (starting temperature 3200 to 3500 K) at 70 to 78 K/ps, with its pressure corrected to DFT's, to 45% of their starting temperature, and then to 300 K in a few ps. VASP, in r²SCAN+rVV10 without spin, then relaxed each glass's atoms and volume at 0 K. Springs kept the hot anions from pairing. So fast a quench leaves more disorder than a real glass has, and the composition may really crystallise or unmix.", "cell": "Number 2 of 6. One cell's values scatter about the glass's.", "atoms_in_the_cell": {"Nb": 10, "O": 68, "Pb": 5, "Te": 19}, "structure": {"method": "A learned potential's quench, last relaxed in r²SCAN+rVV10 by our DFT code.", "cubic_cell_side_angstrom": 11.628, "positions_angstrom": {"Nb": [[7.22, 7.16, 1.89], [0.09, 3.04, 10.79], [2.62, 5.64, 4.76], [8.18, 10.11, 3.9], [11.32, 0.21, 0.47], [3.82, 6.88, 2.01], [2.55, 9.51, 11.33], [8.83, 4.77, 11.27], [10.81, 11.21, 5.94], [6.24, 10.45, 7.13]], "O": [[3.0, 10.02, 4.22], [6.02, 4.05, 7.6], [3.68, 4.95, 3.13], [8.67, 5.33, 7.18], [8.1, 2.89, 6.09], [9.57, 11.32, 0.43], [4.92, 2.03, 6.31], [5.19, 10.7, 5.26], [7.57, 9.71, 5.6], [11.5, 1.22, 6.8], [2.4, 2.08, 7.06], [7.58, 4.54, 9.67], [0.74, 11.31, 4.77], [3.01, 8.46, 1.23], [5.55, 6.68, 2.88], [11.62, 0.19, 2.28], [4.23, 2.48, 8.93], [5.48, 7.7, 0.71], [2.76, 7.22, 3.51], [6.73, 0.95, 0.72], [0.17, 3.9, 6.88], [6.99, 6.61, 5.71], [10.03, 4.37, 3.81], [8.09, 3.14, 0.3], [5.88, 3.94, 4.65], [10.95, 2.28, 0.69], [1.88, 7.35, 10.62], [3.28, 5.67, 0.7], [9.48, 11.59, 4.81], [0.76, 10.23, 0.17], [8.13, 6.27, 3.2], [10.97, 1.11, 9.91], [9.41, 6.55, 10.34], [7.13, 8.92, 2.9], [4.24, 6.35, 5.68], [3.48, 10.97, 0.16], [1.65, 2.83, 9.58], [10.87, 6.93, 2.61], [4.51, 10.91, 7.7], [9.85, 9.17, 3.45], [7.04, 0.54, 6.89], [10.16, 3.8, 10.1], [9.74, 6.88, 5.28], [0.75, 5.64, 4.3], [1.91, 6.11, 6.63], [9.69, 9.26, 10.17], [7.42, 5.83, 0.54], [10.02, 5.1, 1.03], [4.57, 2.23, 2.74], [4.81, 6.17, 9.89], [3.82, 2.24, 11.5], [7.27, 9.83, 8.54], [1.94, 9.82, 9.42], [0.54, 7.91, 7.99], [8.57, 8.25, 0.81], [7.29, 2.78, 2.89], [2.35, 9.54, 6.65], [9.86, 11.14, 7.78], [1.01, 4.57, 11.57], [2.61, 0.47, 2.74], [5.49, 8.45, 6.98], [8.16, 0.82, 9.72], [4.23, 8.91, 10.2], [1.38, 1.33, 11.51], [2.61, 3.79, 5.16], [0.77, 5.35, 9.13], [7.56, 11.62, 3.02], [10.72, 9.33, 6.0]], "Pb": [[7.73, 10.55, 10.95], [4.94, 11.55, 2.19], [6.33, 2.43, 10.34], [9.27, 8.71, 7.92], [2.44, 2.59, 1.82]], "Te": [[2.35, 8.43, 8.22], [4.0, 3.36, 7.27], [3.43, 11.03, 5.91], [0.21, 5.88, 7.46], [7.04, 5.51, 8.13], [5.64, 7.73, 10.42], [2.84, 1.42, 10.11], [2.38, 5.55, 10.53], [5.48, 7.71, 5.27], [1.5, 10.64, 3.14], [8.2, 1.64, 1.71], [8.46, 5.34, 5.01], [11.01, 7.95, 4.33], [9.61, 1.26, 8.59], [1.0, 2.58, 5.87], [10.13, 7.93, 11.4], [6.73, 1.9, 5.44], [11.29, 5.05, 2.63], [5.51, 3.87, 2.84]]}}, "density": {"method": "The volume that VASP's r²SCAN+rVV10 gave after the learned potential's quench.", "known_error": "It was 4% from the measured density (root mean square) in 45 oxide glasses and dense films.", "g_per_cm3": 5.79}, "thermal_conductivity": {"method": "Calculated by the harmonic theory of Allen and Feldman, in r²SCAN+rVV10 without spin, by our plane-wave PAW DFT code. That relaxed the cell's atoms again at its volume, to 0.003 eV/Å, and found its force constants by perturbation theory, at 500 eV and Γ. They were interpolated to 4×4×4 wavevectors, with the long-ranged forces of the Born charges. A mode's diffusivity sums its couplings to the others by the heat flux, and we gave that sum's delta function a Gaussian's standard deviation of 0.91 meV, which is four spacings of the lower half of the modes. The modes have Bose–Einstein statistics, and the structure is frozen at every temperature. Anharmonicity, the long free paths of sound waves, any electrons' heat and a film's interfaces are left out.", "known_error": "It usually reads low, and it failed its check on films. For about 55 bulk oxide glasses at room temperature, it gave a median 0.8 of the measured value, and 0.65 to 1.1 for eight in ten. About a quarter of those were measured as diffusivities, which we multiplied by our own heat capacities. For 19 oxide and nitride films the median was 0.8 too, but that range was 0.5 to 1.6, and it predicted the changes between one laboratory's films no better than assuming none. In–Zn and In–Ga–Zn oxides read 0.45 to 0.75, and no oxide of Hf or Zr could be checked. Other temperatures are nearly unchecked, and the cold values can be much lower still, as Si₃N₄'s was at 100 K.", "cautions": ["Some of these results are doubtful; see the notes after them."], "at_300_k_w_per_m_k": 0.574, "along_x_y_and_z_at_300_k_w_per_m_k": [0.55, 0.583, 0.589], "by_temperature_w_per_m_k": {"100 K": 0.319, "150 K": 0.419, "200 K": 0.488, "250 K": 0.538, "300 K": 0.574, "400 K": 0.619, "500 K": 0.645, "600 K": 0.661}, "notes_on_the_results": {"cautions": ["In this cell, some interpolated modes away from Γ are imaginary, and are left out."]}}, "dielectric_response": {"method": "Perturbation theory in r²SCAN+rVV10 by our DFT code, on a shifted 2×2×2 mesh, with the ions' part from the harmonic modes at Γ. One soft mode can dominate that part in a cell.", "known_error": "These weren't themselves checked against measurements. In 356 oxide cells both constants were a median 2% above those of a method in VASP, whose static constant erred by about 25% against measured oxides. That one was 1.6 to 1.8 times too high for five of nine films with much La or Zr, and only 0.4 to 0.6 of the four highest measured constants, those of Nb₂O₅, SrTa₂O₆, LaLuO₃ and a bismuth borate.", "electronic_dielectric_constant": 4.79, "static_dielectric_constant": 29.5, "mean_born_charges_e": {"Nb": 6.38, "O": -2.42, "Pb": 3.35, "Te": 4.42}}, "run_times": ["r²SCAN+rVV10 relaxation, perturbation theory with a field and Allen–Feldman sums in our DFT code (102 atoms): 717 s on 16 vCPUs (AMD EPYC)."]}